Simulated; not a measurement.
{"formula": "Cd2SnSiAs4", "space_group": "I-4", "property": "point defect", "of": {"defect": "As vacancy"}, "method": {"name": "DD-RSH-CAM supercell at one k-point, with the atoms held where r²SCAN+rVV10 left them after a search in PBEsol, and corrected for its size", "program": "VASP 6.6.1, with our DFT code for the band gap and the permittivities, our DFT code for the step to the valence-band top, and pydefect 0.10.1 for the correction", "known_error": "Seven anion vacancies' levels were 0.2 eV from measured ones on average. Any check of this hybrid's levels against measurement, here or in the notes, used r²SCAN's step from the supercell's highest filled level to the valence-band top. None was repeated with the hybrid's own step, which is used here. That step is calculated in our DFT code, and is taken to be the same in VASP."}, "notes": ["Charges from +3 to −3 were calculated, in a supercell of 48 atoms whose images lie 11.1 Å apart. There, at one mean-value k-point, away from Γ, VASP relaxed 21 defect structures with PBEsol, and then, with r²SCAN+rVV10, the best at each charge that the defect held. A relaxation stops, often at its first step in the second functional, once it is predicted to gain under 4 meV more in the first or 8 meV in the second, and that gain is counted. One that runs out of steps may have up to 50 meV left. The size correction (after Kumagai and Oba) uses a static permittivity of 15.1 to 15.3 by axis.", "Only the nearest neighbours are listed, so longer bonds may be left out."], "caution": "Some of these results are doubtful; see the notes after them.", "structure": {"cell": {"a": 6, "c": 11.447}, "sites": [["Cd", "2a", 0, 0, 0], ["Cd", "2c", 0, 0.5, 0.25], ["Sn", "2b", 0, 0, 0.5], ["Si", "2d", 0, 0.5, 0.75], ["As", "8g", 0.2279, 0.2697, 0.6333]], "relaxed_in": "r²SCAN+rVV10", "starting_structure": "a calculated one, made by putting other elements into a structure from the Materials Project or the Crystallography Open Database and relaxing it with the learned potential PET-OMat"}, "values": {"host_band_gap_eV": 0.98, "stable_charges": [1, 0, -1], "transition_levels": [{"charges": "+1/0", "above_valence_band_eV": 0.59, "below_conduction_band_eV": 0.39}, {"charges": "0/-1", "above_valence_band_eV": 0.7, "below_conduction_band_eV": 0.28}]}, "ground_state": {"method": "r²SCAN+rVV10", "program": "our DFT code", "energy_above_hull_meV_per_atom": 2, "magnetic_order": "none"}, "notes_on_the_results": {"notes": ["VASP then ran DD-RSH-CAM on five of the defect's structures and on the perfect cell, with the atoms held. Those are the states that were stable in r²SCAN or might become so, and the hybrid hasn't tested any other charge. The valence-band top is the perfect cell's highest level, moved by DD-RSH-CAM's own step from its k-point to the true top, and the gap of 1.0 eV is DD-RSH-CAM's by our DFT code. These values leave out spin–orbit coupling, which narrows the ground state's gap by 0.07 eV. The step from the perfect cell's highest filled level to the valence-band top is 0.30 eV, by two DD-RSH-CAM runs in our DFT code on r²SCAN+rVV10's structures: the perfect supercell at its one k-point, and the crystal's own cell on a k-mesh. Having only one k-point shifts that level, usually downwards through the exact exchange, and counting the step from it cancels that error. DD-RSH-CAM's share of exact exchange falls from 100% at short range to 8% at long range, which is the inverse of the crystal's electronic permittivity, and is half way between at 0.4 Å.", "As the Fermi level rises through the gap, the defect's charge goes from +1 to 0, then −1. (+1/0) lies 0.59 eV above the valence-band top and 0.39 eV below the conduction-band bottom. (0/−1) lies 0.70 eV above the valence-band top and 0.28 eV below the conduction-band bottom.", "Counting from the valence-band top, the study from r²SCAN+rVV10's energies, in HSE06's gap of 0.9 eV, has (+1/0) at 0.54 eV; (0/−1) at 0.57 eV. That puts (+1/0) 0.38 eV and (0/−1) 0.35 eV below HSE06's conduction-band bottom.", "At a charge of +1, its nearest Si (at first 2.36 Å away) moves about 0.3 Å outwards, its nearest Sn (at first 2.61 Å away) moves about 0.6 Å inwards, and its 2 nearest Cd (at first 2.63 to 2.66 Å away) move about 0.25 Å outwards. At a charge of 0, with one unpaired electron, its nearest Si (at first 2.36 Å away) moves about 0.1 Å inwards, its nearest Sn (at first 2.61 Å away) moves about 0.6 Å inwards, and its 2 nearest Cd (at first 2.63 to 2.66 Å away) move about 0.25 Å outwards. At a charge of −1, one Cd atom nearby moves 1.2 Å towards the site, and then has 1 Si at 2.78 Å, 3 As at 2.95 to 3.00 Å, 1 Sn at 3.08 Å and 1 Cd at 3.54 Å.", "The charge 0 is stable by only 0.05 eV, which is within this method's error, so it may not be stable at all.", "The remaining notes are on the crystal's structure and ground state.", "At its size, the gap in r²SCAN+rVV10 is typically 20 to 40% too narrow, by our tests, and can be under half the real one."]}, "run_times": {"this_property": ["Our DFT code, r²SCAN DFPT permittivity and Born charges with their ground state (8 atoms, 200 k-points, further k-points of its own for the field's response): 2.1 min on 16 vCPUs (AMD EPYC).", "Our DFT code, RPA@r²SCAN dielectric matrix at one q-point with its ground state (8 atoms, 4 k-points, 860 empty bands, 150 eV screening cutoff): 14 s on 16 vCPUs (AMD EPYC).", "Our DFT code, DD-RSH-CAM single point (8 atoms, 75 k-points): 59 s on 16 vCPUs (AMD EPYC).", "Our DFT code, DD-RSH-CAM's screened stand-in single point with band energies (8 atoms, 75 k-points, bands at 3 k-points): 92 s on 16 vCPUs (AMD EPYC).", "Our DFT code, r²SCAN single point, 2 runs (8 atoms): 10 s (4×4×4 k-mesh) and 17 s (200 k-points) on 4 vCPUs (AMD EPYC).", "Our DFT code, r²SCAN single point with band energies, 3 runs (8 atoms, 5×5×5 k-mesh): from 9 s (bands at 4 k-points) to 34 s (bands at 97 k-points) on 4 vCPUs (AMD EPYC), summing to 54 s.", "Our DFT code, HSE06 single point with band energies (8 atoms, 75 k-points, bands at 3 k-points): 76 s on 16 vCPUs (AMD EPYC).", "Our DFT code, r²SCAN DFPT Γ-point phonons, permittivity and Born charges with their ground state (8 atoms, 200 k-points, further k-points of its own for the field's response): 2.5 min on 16 vCPUs (AMD EPYC).", "pydefect, finite-size charge corrections, 28 runs: 2 to 5 s each on 4 vCPUs, summing to 80 s.", "Our DFT code, DD-RSH-CAM single point of the perfect supercell for the step to the valence-band top (48 atoms, 1 k-point): 28 s on 16 vCPUs (Intel Xeon).", "Our DFT code, DD-RSH-CAM single point with band edges for the step to the valence-band top (8 atoms, 125 k-points): 32 s on 16 vCPUs (Intel Xeon).", "Its runs, timed or not, include those on the perfect crystal, and the semilocal search for the defect's structures."]}}